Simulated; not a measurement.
{"film": "amorphous InGaZnO₄", "defect": "one added H", "method": "Plane-wave PAW DFT in VASP 6.6.1, with the potentials In_d, Ga_d_GW, Zn, O and H, at 450 eV, in a periodic amorphous cell of about 72 metal atoms, made self-consistent at the one k-point (¼, ¼, ¼). Each run begins with a rough one in PBEsol, which in a charged cell gives a BRMIX warning, as it starts from neutral atoms. Every run is a single point at a structure that r²SCAN relaxed in our DFT code, in a cell that a learned potential had quenched. A defect's structure is a minimum from a search about one site. It needn't be the lowest there, nor its charge the stable one. The cell has one defect for about 100 O, and a uniform background cancels any charge. Its O are matched to the perfect film's by the least movement, which also names any vacant site, and a distance from the defect is from the nearest of that site and its H. The O K edge is the absorption of X-rays by one O's 1s electron, in the dipole approximation, as the mean of three polarisations. The cell is made self-consistent, without spin, with a whole 1s electron or half of one taken from that O and from the cell, in the meta-GGA r²SCAN or LAK. With that density held, the empty levels are found at four special k-points. A line's energy is its level, plus the cost in total energy of the whole hole in the same functional, plus one constant for each method, which puts crystalline ZnO's highest peak at 537.6 eV, the median of seven published spectra, which span 1.1 eV. Lines are Gaussians, 1 eV wide at half height, and there are no vibrations or excitations of a second electron. Everything is for 528 to 548 eV. The edge is where the cross-section first reaches 0.25 Mb, the mean energy is weighted by it, and a peak is a maximum that stands out by 3% of the highest. An initial-state shift is the depth of r²SCAN's 1s level with no hole, less the mean in the perfect cell. For that, the levels of the half of the atoms that lie furthest from the defect are aligned with the perfect cell's. The O is the hydroxyl's, or at a vacancy the one within 4 Å whose level the vacancy changes most, up or down. It's compared with the O at the same site of the perfect film. A film's spectrum would be the mean over all its O. The initial-state shifts aren't corrected for the charged defect's periodic images or background. In, Ga and Zn count as bonded to O within 2.65, 2.35 and 2.5 Å, and to H within 2.45, 2.2 and 2.25, and H to O within 1.3.", "film's_making": "The film is modelled by 8 cubic, periodic and stoichiometric cells of 168 atoms, with no surface and no hydrogen of their own. A learned potential cooled each from a melt, at 10 K/ps from 1,900 to 700 K, at no pressure. r²SCAN relaxed the cells to zero pressure, though a cube keeps a shear stress of about 1 GPa, and aged them: it put a vacancy (neutral, and +2) or a proton at each O, or a hydride beside each metal atom, relaxed, undid that and relaxed again, and kept any form that was over 0.04 eV lower with no O–O or metal–metal bond. A wider search can still find lower ones. A sputtered or ALD film isn't made so, and its structure may differ.", "known_errors": "At three sites in r²SCAN with a whole hole, a 3×3×3 mesh in place of the four k-points changed the cross-section by 1% on average, and moved the edge and peaks by at most 0.1 eV, though a faint peak can come or go. No larger cell was tried, and no second code has repeated a spectrum.", "lab_check": "Six measured peaks of crystalline β-Ga₂O₃, In₂O₃ and Mg(OH)₂ were compared with our nearest ones. On the scale that we had fixed beforehand, from the highest peaks of ZnO and MgO, r²SCAN's with a whole hole were 1.0 eV off on average, or 30% of the peaks' spacing, which misses our bar of 15%. That matched different peaks of MgO, so after seeing the spectra we set the scale here on ZnO alone. On it the miss is 0.5 eV (15%) with a whole hole in either functional, which is no fresh test. Half a hole does as well on the oxides, but gives no separate first peak in the hydroxide. The heights weren't checked, and we found no measured spectrum of a film like these or of a defect.", "series": "O K edges: added H atoms in amorphous InGaZnO₄", "cell": {"name": "cell 8, site 93", "atoms_with_no_defect": "In24 Ga24 Zn24 O96", "side_Å": 12.92, "film's_density_g/cm³": 5.84}, "charge": "+1", "hydrogen_is": "a hydroxyl", "atoms_within_4_Å_of_the_defect_or_described_below,_by_their_numbers_in_this_cell,_xyz_in_Å": "H 168: 0.00 0.00 0.00; O 127: -0.97 -0.05 -0.15; O 101: 1.93 0.24 -0.47; Ga 45: -1.92 -0.72 1.35; Ga 40: 1.48 -0.32 -2.16; In 11: -1.45 1.03 -1.96; Ga 42: 0.39 0.97 2.66; O 165: -0.22 2.38 1.66; O 141: -1.01 -0.25 2.83; O 119: 0.50 -1.86 -2.33; Zn 69: 2.85 -1.08 0.71; O 133: 2.07 0.21 2.35; O 74: 0.32 0.93 -3.00; O 83: 0.22 -3.07 0.82; Zn 59: 2.63 2.15 -0.44; O 144: -2.55 -2.43 1.22; In 16: 0.95 -3.54 -1.12; O 130: -3.59 0.09 1.39; O 120: -3.44 0.59 -1.67; Ga 24: -1.25 -2.41 -2.87; O 115: 2.72 -2.90 -0.15", "O": "atom 127", "is": "a hydroxyl's O", "neighbours_(and_how_many_O_each_metal_has)": "Ga at 1.90 Å (4 O), In at 2.17 Å (5 O); H at 0.981 Å", "from_the_defect_Å": 0.98, "in_the_perfect_film": "Ga at 1.79 Å (4 O), In at 2.02 Å (5 O)", "moved_from_there_Å": 0.19, "initial-state_shift_in_r²SCAN_eV": 1.08, "of_which_the_change_from_the_perfect_film_eV": 2.12, "absorption_in_the_perfect_film": {"cross-section_in_Mb_at_every_0.5_eV_from_528_eV": {"r²SCAN, whole hole": "0.00 0.00 0.00 0.01 0.04 0.11 0.23 0.36 0.54 0.74 0.84 0.82 0.73 0.73 0.87 0.99 0.98 0.82 0.63 0.54 0.50 0.43 0.39 0.37 0.35 0.33 0.33 0.32 0.32 0.35 0.36 0.36 0.37 0.40 0.45 0.48 0.47 0.40 0.35 0.36 0.38", "r²SCAN, half a hole": "0.00 0.00 0.01 0.02 0.06 0.14 0.23 0.34 0.50 0.60 0.71 0.77 0.73 0.80 0.96 1.16 1.28 1.14 0.91 0.79 0.67 0.58 0.52 0.48 0.45 0.44 0.42 0.39 0.41 0.41 0.40 0.40 0.42 0.46 0.51 0.54 0.49 0.42 0.41 0.41 0.40", "LAK, whole hole": "0.00 0.00 0.00 0.01 0.05 0.13 0.24 0.37 0.56 0.74 0.80 0.81 0.74 0.74 0.89 0.99 0.94 0.79 0.60 0.52 0.49 0.43 0.38 0.35 0.33 0.31 0.31 0.31 0.32 0.34 0.36 0.36 0.37 0.39 0.44 0.46 0.44 0.38 0.34 0.35 0.37"}, "peaks_in_eV_(and_Mb)": {"r²SCAN, whole hole": "533.2 (0.85), 535.7 (1.00), 545.6 (0.48)", "r²SCAN, half a hole": "536.0 (1.28), 545.4 (0.54)", "LAK, whole hole": "533.3 (0.82), 535.5 (0.99), 545.5 (0.46)"}, "edge_eV": {"r²SCAN, whole hole": 531.08, "r²SCAN, half a hole": 531.12, "LAK, whole hole": 531.03}, "mean_energy_eV": {"r²SCAN, whole hole": 538.21, "r²SCAN, half a hole": 538.4, "LAK, whole hole": 538.15}}, "absorption_with_the_defect": {"cross-section_in_Mb_at_every_0.5_eV_from_528_eV": {"r²SCAN, whole hole": "0.00 0.00 0.00 0.00 0.00 0.00 0.00 0.00 0.00 0.01 0.04 0.12 0.31 0.63 0.96 1.09 1.12 1.19 1.30 1.28 1.23 1.14 0.98 0.79 0.70 0.60 0.51 0.45 0.39 0.36 0.33 0.32 0.34 0.34 0.33 0.32 0.33 0.35 0.37 0.41 0.45", "r²SCAN, half a hole": "0.00 0.00 0.00 0.00 0.00 0.00 0.00 0.00 0.00 0.02 0.06 0.13 0.23 0.39 0.59 0.77 0.81 0.79 0.93 1.19 1.39 1.44 1.24 1.08 1.07 0.98 0.89 0.74 0.63 0.55 0.48 0.46 0.44 0.43 0.41 0.38 0.39 0.41 0.44 0.48 0.52", "LAK, whole hole": "0.00 0.00 0.00 0.00 0.00 0.00 0.00 0.00 0.00 0.01 0.04 0.12 0.29 0.61 0.95 1.10 1.16 1.24 1.30 1.25 1.19 1.11 0.97 0.78 0.66 0.58 0.50 0.45 0.38 0.34 0.32 0.31 0.32 0.33 0.33 0.32 0.33 0.35 0.36 0.39 0.44"}, "peaks_in_eV_(and_Mb)": {"r²SCAN, whole hole": "537.1 (1.31)", "r²SCAN, half a hole": "538.3 (1.45)", "LAK, whole hole": "537.0 (1.30)"}, "edge_eV": {"r²SCAN, whole hole": 533.88, "r²SCAN, half a hole": 534.08, "LAK, whole hole": 533.91}, "mean_energy_eV": {"r²SCAN, whole hole": 539.26, "r²SCAN, half a hole": 540.01, "LAK, whole hole": 539.23}}, "change_from_the_perfect_film_eV": {"edge": {"r²SCAN, whole hole": 2.8, "r²SCAN, half a hole": 2.96, "LAK, whole hole": 2.87}, "mean energy": {"r²SCAN, whole hole": 1.05, "r²SCAN, half a hole": 1.6, "LAK, whole hole": 1.08}}, "run_times": ["r²SCAN ground state, with core levels and field gradients, in VASP, 2 runs (168 to 169 atoms): 492 to 632 s each on 16 vCPUs (AMD EPYC).", "r²SCAN single point with a core hole, and its absorption at that density, in VASP, 2 runs (168 to 169 atoms): 2,777 to 3,021 s each on 16 vCPUs (AMD EPYC, Intel Xeon).", "r²SCAN single point with half a core hole, and its absorption at that density, in VASP, 2 runs (168 to 169 atoms): 1,464 to 1,686 s each on 16 vCPUs (Intel Xeon).", "LAK single point with a core hole, and its absorption at that density, in VASP, 2 runs (168 to 169 atoms): 1,657 to 1,992 s each on 16 vCPUs (AMD EPYC, Intel Xeon).", "LAK ground state, with core levels and field gradients, in VASP, 2 runs (168 to 169 atoms): 984 to 1,145 s each on 16 vCPUs (AMD EPYC)."]}